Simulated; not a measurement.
{"property": "core-level binding energies and their shifts (XPS)", "molecule": "SO2Cl2", "molecule_name": "sulfuryl chloride", "structure_from": "One conformer of a single free molecule, which r²SCAN+rVV10 in our DFT code relaxed from the learned potential OrbMol's. Some such vapours are largely dimers, and some of these compounds may never have been made.", "series": ["Core levels of chlorinating gases, as free molecules, changing the gas", "Core levels of compounds of S, as free molecules, changing the ligands", "Core levels of the compounds MO2Cl2, as free molecules, changing the central atom M"], "definition": "A binding energy is the energy that takes one electron out of that atom's core shell, with the other electrons relaxed and the nuclei held, as in the main line of an X-ray photoelectron spectrum (XPS). It counts from the vacuum level. A shift is this line less the other, so that a positive one is a higher binding energy. Its initial-state part is the change in the depth of the shell's Kohn–Sham level without a hole, and its final-state part is the rest, which is negative where the hole is better screened. Satellites, multiplets and vibrations are left out.", "method": "Plane-wave PAW DFT in VASP 6.6.1, in r²SCAN, HSE06, RPBE and PBEsol, all on that one structure, with a cutoff of 450 eV, real-space projectors, Gaussian smearing of 0.05 eV and a cube 14 Å wide, with the Coulomb kernel cut off. The PAW files are S_GW, O and Cl_GW. Each energy is the difference of two self-consistent total energies, with and without the hole (ΔSCF). The hole is spherical and has no spin, and the rest of the core is frozen. The runs have no spin. The electron leaves the molecule. With a hole the bands' fillings are held, with few or no empty bands, so VASP's warnings of too few bands and of their order are expected. The energy is minimised until a step gains under 3 meV, or for at most 40 steps (twice, if those still gain over 30), in PBEsol from the ground state's orbitals, and then in each other functional from the last one's. That aims at the state which grows out of the ground state, though where the hole pulls an empty level down, electrons can drift into it. Charges are Bader's, from critic2, and count the hole's own. They're only a rough guide to a shift, since a hole makes its atom's basin swell, and the border between two atoms of one element moves easily.", "scale": "The calculation gives only differences, so each functional is made to match one measured line of each element, which no shift depends on: S 2p3/2 at 170.2 eV in H2S gas (as given by Jolly, 1980); O 1s at 539.9 eV in H2O gas (as given by Ozaki et al., 2016); Cl 2p3/2 at 207.39 eV in HCl gas (as given by Beach, 1985).", "known_errors": "Our lab check was on free molecules. r²SCAN missed 90 measured shifts between two gases or two atoms of one by 0.14 eV on average, or 7% of their mean size (HSE06 by 0.16 eV, RPBE by 0.21 eV and PBEsol by 0.17 eV), and by 0.8 at most, and had the right sign in 86 of the 86 of 0.2 eV or more. That met our own marks. On the molecules by which we chose the PAW files, r²SCAN's shifts differed on average from those of all-electron PySCF, whose whole core relaxes, by 0.29 eV for S (6%; 6 molecules; 0.05 eV in the final-state part alone), 0.03 eV for O (2%; 8 molecules; 0.05 eV in the final-state part alone) and 0.09 eV for Cl (3%; 7 molecules; 0.03 eV in the final-state part alone). A line also depends on its structure: bonds 0.02 Å shorter moved one molecule's Hf 4f by 0.22 eV.", "second_code": "PySCF repeated the shifts on the same structures, also with a spherical hole that has no spin, but always in the line's own shell, and with the whole core relaxed. Its r²SCAN has all electrons, scalar relativity (X2C), and Dyall's triple-zeta basis, with its core functions on the hole's atom. That missed 84 of our check's measured shifts by 0.14 eV on average, or 7%, where VASP's r²SCAN missed them by 0.13. Its CCSD(T) correlates the valence of a Hartree–Fock state, in which our own script holds the hole as a fixed potential. It has no relativity, and def2-TZVP, which is uncontracted on the hole's atom. That missed 59 of our check's measured shifts by 0.07 eV on average, or 3%, where VASP's r²SCAN missed them by 0.10.", "lines": [{"line": "S 2p3/2", "atom": "S1", "which_is": "S bonded to 2 O and 2 Cl", "atoms_like_it_with_itself": 1, "bond_lengths_ang": {"O": [1.42, 1.42], "Cl": [2.03, 2.03]}, "binding_energy_eV": {"r²SCAN": 175.98, "HSE06": 176.18, "RPBE": 175.57, "PBEsol": 175.6}, "shifts": [{"from": "free H2S's S bonded to 2 H", "eV": {"r²SCAN": 5.78, "HSE06": 5.98, "RPBE": 5.37, "PBEsol": 5.4}, "initial-state_part_in_r²SCAN_eV": 6.45, "final-state_part_in_r²SCAN_eV": -0.67}], "that_shift_in_PySCF": {"eV": {"r²SCAN": 5.46, "CCSD(T)": 5.85}}, "in_r²SCAN": {"bader_charge_without_and_with_the_hole_e": [2.86, 2.18]}}, {"line": "O 1s", "atom": "O2", "which_is": "O bonded to S", "atoms_like_it_with_itself": 2, "bond_lengths_ang": {"S": [1.42]}, "binding_energy_eV": {"r²SCAN": 539.52, "HSE06": 539.49, "RPBE": 539.35, "PBEsol": 539.55}, "shifts": [{"from": "free H2O's O bonded to 2 H", "eV": {"r²SCAN": -0.38, "HSE06": -0.41, "RPBE": -0.55, "PBEsol": -0.35}, "initial-state_part_in_r²SCAN_eV": 1.55, "final-state_part_in_r²SCAN_eV": -1.93}], "that_shift_in_PySCF": {"eV": {"r²SCAN": -0.4, "CCSD(T)": -0.35}}, "in_r²SCAN": {"bader_charge_without_and_with_the_hole_e": [-1.23, -0.69]}}, {"line": "Cl 2p3/2", "atom": "Cl3", "which_is": "Cl bonded to S", "atoms_like_it_with_itself": 2, "bond_lengths_ang": {"S": [2.03]}, "binding_energy_eV": {"r²SCAN": 207.33, "HSE06": 207.38, "RPBE": 207.17, "PBEsol": 207.28}, "shifts": [{"from": "free HCl's Cl bonded to H", "eV": {"r²SCAN": -0.06, "HSE06": -0.01, "RPBE": -0.22, "PBEsol": -0.11}, "initial-state_part_in_r²SCAN_eV": 1.27, "final-state_part_in_r²SCAN_eV": -1.33}], "that_shift_in_PySCF": {"eV": {"r²SCAN": -0.07, "CCSD(T)": 0.04}}, "in_r²SCAN": {"bader_charge_without_and_with_the_hole_e": [-0.2, 0.3]}}], "agreement_of_the_functionals": {"shifts_whose_sign_they_agree_on": 2, "shifts_whose_sign_they_disagree_on": 0, "other_shifts_within_0.1_eV_of_zero_in_one_or_more": 1, "their_mean_span": "0.34 eV, or 16% of the shifts' mean size"}, "structure": {"about": "In Å. The atoms with lines are numbered.", "atoms": ["S1 0.00 0.00 0.00", "O2 -1.38 0.21 0.27", "Cl3 1.03 0.44 1.69", "O 0.51 -1.22 -0.51", "Cl 0.63 1.50 -1.21"]}, "run_times": ["a molecule's ground state and core hole in PySCF, in r²SCAN, 3 runs (5 atoms): 42 to 70 s each on 16 vCPUs (AMD EPYC, Intel Xeon).", "a molecule's ground state and core hole in PySCF, in CCSD(T), 3 runs (5 atoms): 273 to 323 s each on 16 vCPUs (AMD EPYC, Intel Xeon)."]}